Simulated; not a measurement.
{"series": "Crystals in Fm-3m with 1 Te and 1 X in the primitive cell: Hall coefficients", "what_changes": "the element X, and at times its site or the structure's type", "about": "These values are gathered from the members' own records, and the series may have further members that aren't given here. A pair of members is compared in the methods that have both. The methods disagree on it if two put it in opposite orders, each by more than any stated margin, and it's otherwise too close to tell if one is within that margin. Signs are counted likewise. A percentage is null where the mean size is within the margin. Agreement between methods doesn't show that they're right.", "quantities": [{"quantity": "the mean weak-field Hall coefficient at 295 K, for equal mean free paths, in 1e-10 m³/C", "methods_and_checks": ["Plane-wave PAW DFT, on perfect crystals at zero pressure, some of which may really be disordered, or stable only at another pressure or temperature. The main method is r²SCAN. Every method takes the main one's 0 K lattice. The transport is semiclassical, and the scattering isn't calculated: all states are assumed to have equal paths. The mean is a third of the Hall tensor's trace, and is negative for electrons. Our Hall coefficients missed their lab check, which was fixed beforehand for equal paths. In 15 nonmagnetic compounds at room temperature, two of them silicides and none an aluminide, the main method's differed from the measured ones by a median 59%, with one sign wrong, and 5 of 14 elements' signs were wrong too. For equal times the compounds' differed by 57%, with no sign wrong. With the phonons' own scattering they differed by 39%, with no sign wrong, in the 14 that gave a value. Most of the measurements are of films or were read off figures, and three doubtful ones were left out. Other studies of three of our worst misses, which we looked for only afterwards, differ from those used by up to tenfold and lie nearer to ours, so these figures may overstate our errors up to twofold."], "members": [{"member": "YTe (Fm-3m)", "note": "Dispersion may matter to its structure, and was left out, so any weakly bound layers or chains may lie too far apart. Its lattice has imaginary harmonic phonons at 295 K in r²SCAN, PBEsol and RPBE, of up to 4.2i meV. Whether the real crystal keeps this structure wasn't calculated. In r²SCAN, PBEsol and RPBE the program warned that its phonons hadn't converged with their meshes.", "r²SCAN": -2.92, "PBEsol": -2.91, "LAK": -2.9, "HSE06": -2.92, "r²SCAN with spin–orbit coupling": -2.88}, {"member": "InTe (Fm-3m)", "note": "Dispersion may matter to its structure, and was left out, so any weakly bound layers or chains may lie too far apart.", "r²SCAN": -3.66, "PBEsol": -3.59, "LAK": -3.69, "HSE06": -3.66, "r²SCAN with spin–orbit coupling": -3.67}, {"member": "LaTe (Fm-3m)", "note": "Dispersion may matter to its structure, and was left out, so any weakly bound layers or chains may lie too far apart.", "r²SCAN": -3.29, "PBEsol": -3.28, "LAK": -3.36, "HSE06": -3.41, "r²SCAN with spin–orbit coupling": -3.13}, {"member": "LuTe (Fm-3m)", "note": "Dispersion may matter to its structure, and was left out, so any weakly bound layers or chains may lie too far apart. Its lattice has imaginary harmonic phonons at 295 K in r²SCAN, PBEsol and RPBE, of up to 4.8i meV. Whether the real crystal keeps this structure wasn't calculated. In r²SCAN, PBEsol and RPBE the program warned that its phonons hadn't converged with their meshes.", "r²SCAN": -2.69, "PBEsol": -2.58, "LAK": -2.7, "HSE06": -2.61, "r²SCAN with spin–orbit coupling": -2.53}, {"member": "HgTe (Fm-3m)", "note": "Dispersion may matter to its structure, and was left out, so any weakly bound layers or chains may lie too far apart. Its lattice has imaginary harmonic phonons at 295 K in r²SCAN, PBEsol and RPBE, of up to 6.2i meV. Whether the real crystal keeps this structure wasn't calculated. In r²SCAN and RPBE the program warned that its phonons hadn't converged with their meshes. The mean Hall coefficient's sign depends on the scattering: r²SCAN's for equal paths is the opposite of that for equal times, and so may be wrong.", "r²SCAN": 1.9, "PBEsol": 1.47, "LAK": 1.94, "HSE06": 2.48, "r²SCAN with spin–orbit coupling": 0.711}], "agreement": {"margin": 0.05, "all methods": {"on_each_member's_sign": {"agree": 5, "disagree": 0}, "on_each_pair's_order": {"agree": 10, "disagree": 0}}, "PBEsol against r²SCAN": {"on_each_member's_sign": {"agree": 5, "disagree": 0}, "on_each_pair's_order": {"agree": 10, "disagree": 0}, "mean_difference": -0.046, "mean_absolute_difference_as_percent_of_the_mean_size": 4.4, "mean_absolute_difference_in_changes_between_members_as_percent_of_their_mean_size": 9.7}, "LAK against r²SCAN": {"on_each_member's_sign": {"agree": 5, "disagree": 0}, "on_each_pair's_order": {"agree": 10, "disagree": 0}, "mean_difference": -0.01, "mean_absolute_difference_as_percent_of_the_mean_size": 1.2, "mean_absolute_difference_in_changes_between_members_as_percent_of_their_mean_size": 2.3}, "HSE06 against r²SCAN": {"on_each_member's_sign": {"agree": 5, "disagree": 0}, "on_each_pair's_order": {"agree": 10, "disagree": 0}, "mean_difference": 0.108, "mean_absolute_difference_as_percent_of_the_mean_size": 5.4, "mean_absolute_difference_in_changes_between_members_as_percent_of_their_mean_size": 12.6}, "r²SCAN with spin–orbit coupling against r²SCAN": {"on_each_member's_sign": {"agree": 5, "disagree": 0}, "on_each_pair's_order": {"agree": 10, "disagree": 0}, "mean_difference": -0.168, "mean_absolute_difference_as_percent_of_the_mean_size": 10.8, "mean_absolute_difference_in_changes_between_members_as_percent_of_their_mean_size": 24.5}}}, {"quantity": "the mean weak-field Hall coefficient at 295 K, for equal relaxation times, in 1e-10 m³/C", "methods_and_checks": ["Plane-wave PAW DFT, on perfect crystals at zero pressure, some of which may really be disordered, or stable only at another pressure or temperature. The main method is r²SCAN. Every method takes the main one's 0 K lattice. The transport is semiclassical, and the scattering isn't calculated: all states are assumed to have equal times. The mean is a third of the Hall tensor's trace, and is negative for electrons. Our Hall coefficients missed their lab check, which was fixed beforehand for equal paths. In 15 nonmagnetic compounds at room temperature, two of them silicides and none an aluminide, the main method's differed from the measured ones by a median 59%, with one sign wrong, and 5 of 14 elements' signs were wrong too. For equal times the compounds' differed by 57%, with no sign wrong. With the phonons' own scattering they differed by 39%, with no sign wrong, in the 14 that gave a value. Most of the measurements are of films or were read off figures, and three doubtful ones were left out. Other studies of three of our worst misses, which we looked for only afterwards, differ from those used by up to tenfold and lie nearer to ours, so these figures may overstate our errors up to twofold."], "members": [{"member": "YTe (Fm-3m)", "note": "Dispersion may matter to its structure, and was left out, so any weakly bound layers or chains may lie too far apart. Its lattice has imaginary harmonic phonons at 295 K in r²SCAN, PBEsol and RPBE, of up to 4.2i meV. Whether the real crystal keeps this structure wasn't calculated. In r²SCAN, PBEsol and RPBE the program warned that its phonons hadn't converged with their meshes.", "r²SCAN": -2.85, "PBEsol": -2.79, "LAK": -2.86, "HSE06": -2.81, "r²SCAN with spin–orbit coupling": -2.84}, {"member": "InTe (Fm-3m)", "note": "Dispersion may matter to its structure, and was left out, so any weakly bound layers or chains may lie too far apart.", "r²SCAN": -3.77, "PBEsol": -3.48, "LAK": -3.89, "HSE06": -3.78, "r²SCAN with spin–orbit coupling": -3.8}, {"member": "LaTe (Fm-3m)", "note": "Dispersion may matter to its structure, and was left out, so any weakly bound layers or chains may lie too far apart.", "r²SCAN": -3.7, "PBEsol": -3.67, "LAK": -3.68, "HSE06": -3.6, "r²SCAN with spin–orbit coupling": -3.69}, {"member": "LuTe (Fm-3m)", "note": "Dispersion may matter to its structure, and was left out, so any weakly bound layers or chains may lie too far apart. Its lattice has imaginary harmonic phonons at 295 K in r²SCAN, PBEsol and RPBE, of up to 4.8i meV. Whether the real crystal keeps this structure wasn't calculated. In r²SCAN, PBEsol and RPBE the program warned that its phonons hadn't converged with their meshes.", "r²SCAN": -2.45, "PBEsol": -2.27, "LAK": -2.44, "HSE06": -2.35, "r²SCAN with spin–orbit coupling": -2.44}, {"member": "HgTe (Fm-3m)", "note": "Dispersion may matter to its structure, and was left out, so any weakly bound layers or chains may lie too far apart. Its lattice has imaginary harmonic phonons at 295 K in r²SCAN, PBEsol and RPBE, of up to 6.2i meV. Whether the real crystal keeps this structure wasn't calculated. In r²SCAN and RPBE the program warned that its phonons hadn't converged with their meshes. The mean Hall coefficient's sign depends on the scattering: r²SCAN's for equal paths is the opposite of that for equal times, and so may be wrong.", "r²SCAN": -2.44, "PBEsol": -1.75, "LAK": -2.56, "HSE06": -2.95, "r²SCAN with spin–orbit coupling": -3.51}], "agreement": {"margin": 0.05, "all methods": {"on_each_member's_sign": {"agree": 5, "disagree": 0}, "on_each_pair's_order": {"agree": 7, "disagree": 3}}, "PBEsol against r²SCAN": {"on_each_member's_sign": {"agree": 5, "disagree": 0}, "on_each_pair's_order": {"agree": 8, "disagree": 1, "too_close_to_tell": 1}, "mean_difference": 0.25, "mean_absolute_difference_as_percent_of_the_mean_size": 8.2, "mean_absolute_difference_in_changes_between_members_as_percent_of_their_mean_size": 39.6}, "LAK against r²SCAN": {"on_each_member's_sign": {"agree": 5, "disagree": 0}, "on_each_pair's_order": {"agree": 9, "disagree": 0, "too_close_to_tell": 1}, "mean_difference": -0.044, "mean_absolute_difference_as_percent_of_the_mean_size": 1.8, "mean_absolute_difference_in_changes_between_members_as_percent_of_their_mean_size": 10.5}, "HSE06 against r²SCAN": {"on_each_member's_sign": {"agree": 5, "disagree": 0}, "on_each_pair's_order": {"agree": 8, "disagree": 1, "too_close_to_tell": 1}, "mean_difference": -0.056, "mean_absolute_difference_as_percent_of_the_mean_size": 5.0, "mean_absolute_difference_in_changes_between_members_as_percent_of_their_mean_size": 34.0}, "r²SCAN with spin–orbit coupling against r²SCAN": {"on_each_member's_sign": {"agree": 5, "disagree": 0}, "on_each_pair's_order": {"agree": 8, "disagree": 1, "too_close_to_tell": 1}, "mean_difference": -0.214, "mean_absolute_difference_as_percent_of_the_mean_size": 7.4, "mean_absolute_difference_in_changes_between_members_as_percent_of_their_mean_size": 56.3}}}, {"quantity": "the mean weak-field Hall coefficient at 295 K, for the phonons' own scattering, in 1e-10 m³/C", "methods_and_checks": ["Plane-wave PAW DFT, on perfect crystals at zero pressure, some of which may really be disordered, or stable only at another pressure or temperature. The main method is r²SCAN. The linearised Boltzmann equation was solved at 295 K, at each functional's own 0 K lattice and without spin–orbit coupling, with harmonic phonons and their couplings from density-functional perturbation theory. It leaves out thermal expansion, anharmonicity, defects and all other scattering. The mean is a third of the Hall tensor's trace, and is negative for electrons. Our Hall coefficients missed their lab check, which was fixed beforehand for equal paths. In 15 nonmagnetic compounds at room temperature, two of them silicides and none an aluminide, the main method's differed from the measured ones by a median 59%, with one sign wrong, and 5 of 14 elements' signs were wrong too. For equal times the compounds' differed by 57%, with no sign wrong. With the phonons' own scattering they differed by 39%, with no sign wrong, in the 14 that gave a value. Most of the measurements are of films or were read off figures, and three doubtful ones were left out. Other studies of three of our worst misses, which we looked for only afterwards, differ from those used by up to tenfold and lie nearer to ours, so these figures may overstate our errors up to twofold."], "members": [{"member": "YTe (Fm-3m)", "note": "Dispersion may matter to its structure, and was left out, so any weakly bound layers or chains may lie too far apart. Its lattice has imaginary harmonic phonons at 295 K in r²SCAN, PBEsol and RPBE, of up to 4.2i meV. Whether the real crystal keeps this structure wasn't calculated. In r²SCAN, PBEsol and RPBE the program warned that its phonons hadn't converged with their meshes. There's no value in r²SCAN, PBEsol and RPBE."}, {"member": "InTe (Fm-3m)", "note": "Dispersion may matter to its structure, and was left out, so any weakly bound layers or chains may lie too far apart. In r²SCAN, PBEsol and RPBE the program warned that its phonons hadn't converged with their meshes.", "r²SCAN": -4.03, "PBEsol": -3.28, "RPBE": -4.09}, {"member": "LaTe (Fm-3m)", "note": "Dispersion may matter to its structure, and was left out, so any weakly bound layers or chains may lie too far apart.", "r²SCAN": -3.95, "PBEsol": -3.78, "RPBE": -4.05}, {"member": "LuTe (Fm-3m)", "note": "Dispersion may matter to its structure, and was left out, so any weakly bound layers or chains may lie too far apart. Its lattice has imaginary harmonic phonons at 295 K in r²SCAN, PBEsol and RPBE, of up to 4.8i meV. Whether the real crystal keeps this structure wasn't calculated. In r²SCAN, PBEsol and RPBE the program warned that its phonons hadn't converged with their meshes. There's no value in r²SCAN, PBEsol and RPBE."}, {"member": "HgTe (Fm-3m)", "note": "Dispersion may matter to its structure, and was left out, so any weakly bound layers or chains may lie too far apart. Its lattice has imaginary harmonic phonons at 295 K in r²SCAN, PBEsol and RPBE, of up to 6.2i meV. Whether the real crystal keeps this structure wasn't calculated. In r²SCAN and RPBE the program warned that its phonons hadn't converged with their meshes. There's no value in r²SCAN, PBEsol and RPBE."}], "agreement": {"margin": 0.05, "all methods": {"on_each_member's_sign": {"agree": 2, "disagree": 0}, "on_each_pair's_order": {"agree": 0, "disagree": 1}}, "PBEsol against r²SCAN": {"on_each_member's_sign": {"agree": 2, "disagree": 0}, "on_each_pair's_order": {"agree": 0, "disagree": 1}, "mean_difference": 0.46, "mean_absolute_difference_as_percent_of_the_mean_size": 11.5, "mean_absolute_difference_in_changes_between_members_as_percent_of_their_mean_size": 725.0}, "RPBE against r²SCAN": {"on_each_member's_sign": {"agree": 2, "disagree": 0}, "on_each_pair's_order": {"agree": 0, "disagree": 0, "too_close_to_tell": 1}, "mean_difference": -0.08, "mean_absolute_difference_as_percent_of_the_mean_size": 2.0, "mean_absolute_difference_in_changes_between_members_as_percent_of_their_mean_size": 50.0}}}, {"quantity": "the transverse magnetoresistance at 295 K, in 10 T and for a path of 10 nm, in %", "methods_and_checks": ["Plane-wave PAW DFT, on perfect crystals at zero pressure, some of which may really be disordered, or stable only at another pressure or temperature. The main method is r²SCAN. Every method takes the main one's 0 K lattice. The transport is semiclassical, and the scattering isn't calculated: all states are assumed to have equal paths. It's a mean over three axes at right angles, and has no lab check."], "members": [{"member": "YTe (Fm-3m)", "note": "Dispersion may matter to its structure, and was left out, so any weakly bound layers or chains may lie too far apart. Its lattice has imaginary harmonic phonons at 295 K in r²SCAN, PBEsol and RPBE, of up to 4.2i meV. Whether the real crystal keeps this structure wasn't calculated. In r²SCAN, PBEsol and RPBE the program warned that its phonons hadn't converged with their meshes.", "r²SCAN": 0.89, "PBEsol": 0.87, "LAK": 0.89, "HSE06": 0.87, "r²SCAN with spin–orbit coupling": 0.75}, {"member": "InTe (Fm-3m)", "note": "Dispersion may matter to its structure, and was left out, so any weakly bound layers or chains may lie too far apart.", "r²SCAN": 0.092, "PBEsol": 0.12, "LAK": 0.083, "HSE06": 0.091, "r²SCAN with spin–orbit coupling": 0.091}, {"member": "LaTe (Fm-3m)", "note": "Dispersion may matter to its structure, and was left out, so any weakly bound layers or chains may lie too far apart.", "r²SCAN": 0.54, "PBEsol": 0.45, "LAK": 0.64, "HSE06": 0.69, "r²SCAN with spin–orbit coupling": 0.46}, {"member": "LuTe (Fm-3m)", "note": "Dispersion may matter to its structure, and was left out, so any weakly bound layers or chains may lie too far apart. Its lattice has imaginary harmonic phonons at 295 K in r²SCAN, PBEsol and RPBE, of up to 4.8i meV. Whether the real crystal keeps this structure wasn't calculated. In r²SCAN, PBEsol and RPBE the program warned that its phonons hadn't converged with their meshes.", "r²SCAN": 0.81, "PBEsol": 0.86, "LAK": 0.8, "HSE06": 0.82, "r²SCAN with spin–orbit coupling": 0.54}, {"member": "HgTe (Fm-3m)", "note": "Dispersion may matter to its structure, and was left out, so any weakly bound layers or chains may lie too far apart. Its lattice has imaginary harmonic phonons at 295 K in r²SCAN, PBEsol and RPBE, of up to 6.2i meV. Whether the real crystal keeps this structure wasn't calculated. In r²SCAN and RPBE the program warned that its phonons hadn't converged with their meshes.", "r²SCAN": 1.1, "PBEsol": 1.1, "LAK": 1.1, "HSE06": 1.2, "r²SCAN with spin–orbit coupling": 0.76}], "agreement": {"margin": 0.01, "all methods": {"on_each_member's_sign": {"agree": 5, "disagree": 0}, "on_each_pair's_order": {"agree": 8, "disagree": 0, "too_close_to_tell": 2}}, "PBEsol against r²SCAN": {"on_each_member's_sign": {"agree": 5, "disagree": 0}, "on_each_pair's_order": {"agree": 9, "disagree": 0, "too_close_to_tell": 1}, "mean_difference": -0.0064, "mean_absolute_difference_as_percent_of_the_mean_size": 5.5, "mean_absolute_difference_in_changes_between_members_as_percent_of_their_mean_size": 13.9}, "LAK against r²SCAN": {"on_each_member's_sign": {"agree": 5, "disagree": 0}, "on_each_pair's_order": {"agree": 10, "disagree": 0}, "mean_difference": 0.0162, "mean_absolute_difference_as_percent_of_the_mean_size": 3.5, "mean_absolute_difference_in_changes_between_members_as_percent_of_their_mean_size": 9.7}, "HSE06 against r²SCAN": {"on_each_member's_sign": {"agree": 5, "disagree": 0}, "on_each_pair's_order": {"agree": 10, "disagree": 0}, "mean_difference": 0.0478, "mean_absolute_difference_as_percent_of_the_mean_size": 8.2, "mean_absolute_difference_in_changes_between_members_as_percent_of_their_mean_size": 18.6}, "r²SCAN with spin–orbit coupling against r²SCAN": {"on_each_member's_sign": {"agree": 5, "disagree": 0}, "on_each_pair's_order": {"agree": 9, "disagree": 0, "too_close_to_tell": 1}, "mean_difference": -0.166, "mean_absolute_difference_as_percent_of_the_mean_size": 24.2, "mean_absolute_difference_in_changes_between_members_as_percent_of_their_mean_size": 36.7}}}]}